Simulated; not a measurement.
{"formula": "BaAcAsTe", "space_group": "R3m", "property": "spin–orbit splittings at the band edges", "method": {"name": "r²SCAN with spin–orbit coupling", "program": "dft", "known_error": "In our tests on 11 semiconductors with no atom heavier than tellurium, r²SCAN's split-off energies were typically 5% under the measured ones (in Carrier and Wei, arXiv:cond-mat/0403409), while its gaps are usually too narrow, and its spin splittings have had only one test against measurement (Sakano et al., arXiv:1205.3005)."}, "notes": ["The bands, and so the gap, were made self-consistent with spin–orbit coupling, with no atom moved.", "Coordinates of k are in the reciprocal axes of the conventional cell.", "The remaining notes are on the crystal's structure and ground state.", "Without spin–orbit coupling, a narrow gap in r²SCAN+rVV10 of a compound of Sb, Te, Hg or Tl can be too wide as well as too narrow.", "With spin–orbit coupling a gap in r²SCAN+rVV10 is usually too narrow, so it needn't be nearer the real one than the gap without."], "values": {"r²SCAN_gap_without_the_coupling_eV": 1.17, "r²SCAN_gap_with_the_coupling_eV": 1.0, "valence_top_at": "Γ", "conduction_bottom_at": "near k = (0.01, 0.49, 1.01)", "valence_split_off_energy_eV": 0.5, "valence_spin_splitting_meV": 0, "valence_spin_splitting_coefficient_α_eV_Å": "under 0.05", "conduction_spin_splitting_meV": 7, "conduction_spin_splitting_coefficient_α_eV_Å": 0.32}, "structure": {"cell": {"a": 4.697, "c": 23.72}, "sites": [["Ba", "3a", 0, 0, 0], ["Ac", "3a", 0, 0, 0.4843], ["As", "3a", 0, 0, 0.7502], ["Te", "3a", 0, 0, 0.2393]], "relaxed_in": "r²SCAN+rVV10", "starting_structure": "a calculated one from the Alexandria database"}, "ground_state": {"method": "r²SCAN+rVV10", "program": "dft", "energy_above_hull_meV_per_atom": 78, "magnetic_order": "none"}, "notes_on_the_results": {"notes": ["Without the coupling, the valence edge at Γ has three levels within 114 meV. With it, the second pair of levels there lies 78 meV lower than the first, and the third 545 meV lower. That fits one threefold level which the crystal field has split, with a split-off energy of 497 meV, though the levels' orbitals weren't examined.", "Without the coupling, the conduction edge isn't a threefold level that lies clear of the other bands, so it gets no split-off energy.", "Spins at the valence edge: the band's two branches lie within 1 meV of each other. Near Γ they have no splitting that is linear in k, or one with a coefficient under 0.05 eV Å. The fit gives about 0.009, which is too small to be resolved here.", "Spins at the conduction edge: the band's two branches lie 6.8 meV apart. The edge lies 0.011 Å⁻¹ from the zone-boundary point k = (0, 0.5, 1), where time reversal makes them meet, and 1.6 meV lower than the band there. Near that point they part by 2αk, with a linear coefficient α of 0.32 eV Å along [1 0 0] and next to nothing across it. The spins keep mostly to one axis, roughly along [1 3 −1]. Their component along it makes up 99% of their squared length, with each direction of k weighted by its splitting squared. The points that are equivalent to it, or nearly, have other axes, and over them all the share is 41%. Rashba's pattern makes up 57% of the spins' squared length, with the same weights."]}, "run_times": {"this_property": ["r²SCAN single point, 2 runs (4 atoms): 8 s (64 k-points) and 9 s (256 k-points) on 4 vCPUs (Intel Xeon).", "r²SCAN single point with band energies, 2 runs (4 atoms, 64 k-points): 10 s (bands at 9 k-points) and 11 s (bands at 48 k-points) on 4 vCPUs (Intel Xeon).", "r²SCAN+SOC single point with band energies (4 atoms, 64 k-points, with a search for the band edges over many further k-points): 4.2 min on 16 vCPUs (Intel Xeon).", "Together these used 69 vCPU-minutes."]}}